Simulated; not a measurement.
{"formula": "Sr4FeMoO8", "space_group": "C2/m", "property": "refractive index and optical absorption", "method": {"name": "r²SCAN+U by independent particles, moved to HSE06's gap, without excitons, local fields, phonons or spin–orbit coupling", "program": "dft", "known_error": "We have no test on magnets, and in our tests on 54 other crystals with direct gaps over 1.2 eV, it missed the refractive index measured below the gap by 3% on average."}, "notes": ["Those differ slightly, which adds to the error of any difference between the runs, and can by itself fail a check.", "In a magnet one shift for all transitions is crude, and those within an ion's own shell, which colour many such crystals, are missing.", "The onsets share the error of HSE06's gap. In our tests on 44 magnetic insulators of 3d metals, HSE06 missed the measured gap, mostly an edge of absorption, by 0.7 eV on average, and was usually too wide.", "The remaining notes are on the crystal's structure and ground state.", "The gap in r²SCAN+U may be too narrow, but a U on Mo or W can also open a gap in a crystal that is really a metal.", "r²SCAN+U can choose the wrong magnetic order, or give one to a crystal that really has none.", "With a U, an order of the d orbitals can distort a crystal far more than it really does."], "caution": "Some of these results are doubtful; see the notes after them.", "structure": {"cell": {"a": 5.536, "b": 12.728, "c": 5.537, "beta": 90.97}, "sites": [["Sr", "4g", 0, 0.3519, 0], ["Sr", "4h", 0, 0.1462, 0.5], ["Fe", "2a", 0, 0, 0], ["Mo", "2d", 0, 0.5, 0.5], ["O", "4g", 0, 0.1615, 0], ["O", "4h", 0, 0.3397, 0.5], ["O", "4i", 0.2458, 0, 0.7454], ["O", "4i", 0.2613, 0, 0.2546]], "relaxed_in": "r²SCAN+U (U = 2.5 eV on Fe and 2.7 eV on Mo)", "starting_structure": "a calculated one from the Materials Project"}, "values": {"refractive_index_at_long_wavelengths": 2.15, "electronic_permittivity": 4.63, "refractive_index_at_589_nm": 2.38, "refractive_index_at_589_nm_by_polarisation": {"at 3° from b": 2.24, "at 45° from a": 2.28, "at 44° from c": 2.59}, "birefringence_at_long_wavelengths": 0.031, "birefringence_at_589_nm": 0.349, "abbe_number": null, "onset_of_direct_absorption_at_1_per_μm_eV": 2.25, "onset_above_band_gap_eV": 1.06, "onset_of_direct_absorption_at_10_per_μm_eV": 2.29, "direct_absorption_at_589_nm_per_μm": 0.11, "efficiency_of_an_ideal_solar_cell_0.5_μm_thick_by_direct_absorption_percent": 7.7}, "ground_state": {"method": "r²SCAN+U", "program": "dft", "energy_above_hull_meV_per_atom": 0, "magnetic_order": "antiferromagnetic"}, "notes_on_the_results": {"notes": ["Every transition is moved up by 0.32 eV, which makes the least direct gap 1.19 eV, as in HSE06. That is also its band gap.", "The transition across r²SCAN+U's least direct gap is forbidden or nearly so: its Kane energy 2|p|²/m is under 0.01 eV. The first transition at that point whose mean Kane energy is 1 eV or more lies 2.86 eV higher.", "Direct absorption that is under 1 per μm, but can still matter in a thick piece, begins at the least direct gap of 1.19 eV.", "Some polarisation reaches 1 per μm at 2.23 eV, and each has done so by 2.38 eV. But they don't all reach it at once until 3.11 eV.", "Up to 8 eV, the mean ε₂, smoothed, has peaks of 1.8 at 2.3 eV and 4.0 at 4.9 eV.", "Light of 589 nm lies above the direct gap, so the index there is the real part of a complex one, which we haven't tested and which can change fast with the wavelength. The mean index doesn't rise from 656 nm to 486, where it is 2.29 and 2.12, so it has no Abbe number.", "Sunlight (AM1.5G) offers 40.5 mA/cm² above the band gap of 1.19 eV, of which a film 500 nm thick on a mirror, with no reflection at its front, absorbs 9.8. With only the radiative loss of a perfect absorber with that gap, a film's efficiency would be 7.7%.", "HSE06 can hold up moments and open a false gap in a compound of a 4d or 5d metal that is really a metal, as many ruthenates and molybdates are.", "The remaining notes are on the crystal's structure and ground state.", "The crystal's relaxation began in space group Cmmm with 14 atoms in the primitive cell, and didn't keep that symmetry."]}, "run_times": {"this_property": ["HSE06 single point with band energies (28 atoms, 18 k-points, bands at 7 k-points, spin-polarised): 1.8 min on 16 vCPUs (AMD EPYC).", "PBEsol+U single point, 2 runs (28 atoms, 12 k-points, spin-polarised): 14 to 23 s each on 4 vCPUs (AMD EPYC).", "PBEsol+U search for the lowest filling of the orbitals (28 atoms, 12 k-points, spin-polarised, light settings): 5.6 min on 4 vCPUs (AMD EPYC).", "HSE06 single point with band energies (28 atoms, 18 k-points, bands at 7 k-points, spin-polarised): 8.0 min on 16 vCPUs (AMD EPYC).", "r²SCAN+U single point with independent-particle optics, 2 runs (28 atoms, 120 k-points, spin-polarised): 1.8 min (1 k-point for the optics, 96 empty bands) and 75 min (144 empty bands) on 16 vCPUs (AMD EPYC).", "Together these used 23 vCPU-hours."]}}